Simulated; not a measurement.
{"formula": "Ho5Ni2Bi", "space_group": "I4/mcm", "property": "plasma frequency and Fermi velocity", "method": {"name": "r²SCAN", "program": "Our DFT code and BoltzTraP2 26.3.1", "known_error": "In our tests on 28 metals, its plasma frequencies missed the measured ones by 13% in the median and were mostly too high, most of all in the magnets Fe and FeSn, at 1.7 and 2.6 times the measured."}, "notes": ["BoltzTraP2 interpolated the bands from 6942 irreducible k-points. The sums over the Fermi surface are at 300 K, without spin–orbit coupling. The plasma frequency is Drude's, unscreened. All electrons are taken to have one mean free path λ, which isn't calculated. Correlations that make electrons heavier are left out.", "The remaining notes are on the crystal's structure and ground state.", "Ho is calculated as trivalent, with its 4f electrons held in the core, so their moment and levels are left out. Its PAW file is pslibrary's, regenerated with an added f projector that was set by agreement with VASP.", "The ground state's values with spin–orbit coupling are our DFT code's without it, plus the changes that VASP finds in r²SCAN, since our DFT code can't add it with our PAW files that hold 4f electrons in the core."], "values": {"plasma_frequency_eV": 2.02, "rms_fermi_velocity_1e5_m_per_s": 2.19, "resistivity_times_mean_free_path_1e-16_ohm_m2": 28.9, "lowest_plasma_frequency_eV": 1.94, "highest_plasma_frequency_eV": 2.18, "resistivity_times_mean_free_path_along_best_axis_1e-16_ohm_m2": 26.9, "resistivity_times_mean_free_path_along_worst_axis_1e-16_ohm_m2": 30.0}, "structure": {"cell": {"a": 7.623, "c": 13.315}, "sites": [["Ho", "4c", 0, 0, 0], ["Ho", "16l", 0.1552, 0.6552, 0.1334], ["Ni", "8h", 0.3678, 0.8678, 0], ["Bi", "4a", 0, 0, 0.25]], "relaxed_in": "r²SCAN", "starting_structure": "a calculated one from the Materials Project"}, "ground_state": {"method": "r²SCAN", "program": "our DFT code", "energy_above_hull_meV_per_atom": 17, "magnetic_order_without_4f_moments": "none"}, "notes_on_the_results": {"notes": ["The plasma frequency is 1.94 eV in the ab plane and 2.18 along c, with a root mean square of 2.02. On their own k-mesh, these sums have 0.79 states per eV and atom at the Fermi level.", "The resistivity times λ is 30.0 × 10⁻¹⁶ Ω m² in the ab plane and 26.9 along c, with a harmonic mean of 28.9."]}, "run_times": {"this_property": ["Our DFT code, r²SCAN single point with band energies, 21 runs (16 atoms, 5×5×5 k-mesh): from 13 s (bands at 27 k-points) to 90 s (bands at 992 k-points) on 16 vCPUs, summing to 18 min.", "BoltzTraP2, band interpolation and Boltzmann transport, 6 runs (16 atoms, 8 bands): from 2 s (27 irreducible k-points) to 49 s (2,555 irreducible k-points) on 4 vCPUs (Intel Xeon), summing to 68 s.", "BoltzTraP2, band interpolation and Boltzmann transport (16 atoms, 8 bands, 6,942 irreducible k-points): 5.5 min on 32 vCPUs (AMD EPYC).", "Together these used 7.8 vCPU-hours."]}}